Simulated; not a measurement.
{"formula": "MgSn(BO3)2", "space_group": "R-3", "property": "vacancy", "of": {"defect": "Sn vacancy", "charge": 0}, "method": {"name": "r²SCAN supercell, relaxed in a fixed cell", "program": "our DFT code", "known_error": "In 25 pure metals the vacancy's energy was 0.3 eV from the measured one on average and up to 1.1 eV off, and five vacancies other than O's in compounds with a gap were 0.2 to 1.1 eV too low; no alloy or metallic compound was checked, and of magnetic compounds only two oxides, whose O vacancies were 0.3 and 0.9 eV too high."}, "notes": ["It is in a supercell of 130 atoms that repeats every 11.0 Å.", "In the compound the chemical potential of Sn is at most its element's, and wherever it is lower, the vacancy costs less by as much.", "Only the neutral defect was calculated, though in a crystal with a gap a charged one may cost less.", "The values leave out spin–orbit coupling.", "The remaining notes are on the crystal's structure and ground state.", "The gap in r²SCAN is typically 20 to 30% too narrow, by our tests."], "caution": "Some of these results are doubtful; see the notes after them.", "values": {"formation_energy_with_its_atom_put_in_its_element_eV": 12.44, "the_same_with_no_atom_moved_eV": 13.02, "element_as": "grey Sn (space group Fd-3m)", "change_of_net_moment_muB": null}, "structure": {"cell": {"a": 4.715, "c": 14.937}, "sites": [["Mg", "3a", 0, 0, 0], ["Sn", "3b", 0, 0, 0.5], ["B", "6c", 0, 0, 0.248], ["O", "18f", 0.0024, 0.2932, 0.2485]], "relaxed_in": "r²SCAN", "starting_structure": "a calculated one from the Materials Project"}, "ground_state": {"method": "r²SCAN", "program": "our DFT code", "energy_above_hull_meV_per_atom": 0, "magnetic_order": "none"}, "repeats": [{"of": "a vacancy", "report": ["Where the record gives no value, any figure that this repeat has for it isn't a value either.", "Vacancy of Sn, by VASP in r²SCAN, with the atoms where our DFT code left them: 12.32 eV, against grey Sn (space group Fd-3m). It has a moment of 4.00 μB.", "It ran on the relaxation's k-points, where it gave 12.32 eV, and takes the first calculation's correction for finer ones. Its own bands weren't checked for crowding by electrons or holes.", "The repeat keeps the first calculation's atoms and supercell, so it doesn't show whether a lower form was missed, or test the supercell's size."]}], "notes_on_the_results": {"notes": ["Relaxing moves the nearest atoms: 6 O by 0.16 Å outwards.", "It has a moment of 4.00 μB. A state with another net moment lies within 0.01 eV of this one, so its moment is unsure. The crystal's gap in r²SCAN is 4.68 eV, and the vacancy leaves 2.0 electrons in it, about 0.6 eV above the valence band, and 4.0 empty states in it, about 1.1 eV above the valence band.", "Many real oxides, nitrides and halides trap a hole on one or two anions beside a cation's vacancy, and a functional without exact exchange tends to spread it. So such a vacancy's empty levels may lie much deeper in the gap, and nothing here shows that it is a shallow acceptor.", "A learned potential (PET-OMat) gave DFT its first guess, and found no other low minimum by pushing the atoms around this vacancy. Five further starting structures for DFT had a new bond or two between the vacancy's anions, or one anion moved into the empty site. Those gave no clearly lower form. The potential also relaxed nearby atoms of other elements into the empty site. Only its lowest result was a further starting structure for DFT, with one Mg moved in from 3.7 Å away. That gave no clearly lower form. No run began with a new bond between the anions around the site that the Mg left, which might lower the form with the moved Mg. Also relaxed: the same site from a starting structure with another element's atom in the empty site, 0.59 eV higher (its largest move is Mg's 3.79 Å and its shortest new contact is Mg–O at 2.03 Å); the same site from a starting structure with bonded anions, 0.86 eV higher (its largest move is O's 1.34 Å, its shortest new contact is O–O at 1.47 Å and its highest filled level lies about 0.9 eV above the valence band); the same site from a starting structure with bonded anions, 1.03 eV higher (its largest move is O's 1.49 Å, its shortest new contact is O–O at 1.47 Å and its highest filled level lies about 1.3 eV above the valence band); the same site from a starting structure with an anion in the empty site, 1.46 eV higher."]}, "run_times": {"this_property": ["The learned potential PET-OMat, relaxations of a supercell with a vacancy (129 atoms, 1 defect position): 2.1 min on 16 vCPUs (AMD EPYC).", "Our DFT code, r²SCAN relaxation in a fixed cell, 12 runs (2×2×2 k-mesh): from 20 s (130 atoms, 5 steps) to 4.7 min (129 atoms, spin-polarised, 12 steps) on 16 vCPUs (AMD EPYC), summing to 20 min.", "Our DFT code, r²SCAN single point, 24 runs (129 atoms, spin-polarised): from 25 s to 96 s (both of those: 2×2×2 k-mesh) on 16 vCPUs (AMD EPYC), summing to 24 min.", "Our DFT code, r²SCAN single point, 2 runs (10 atoms): 10 s (104 k-points) and 24 s (351 k-points) on 4 vCPUs (AMD EPYC).", "Our DFT code, r²SCAN relaxation in a fixed cell, 2 runs (129 atoms, 2×2×2 k-mesh): 68 s (5 steps) and 5.2 min (spin-polarised, 8 steps) on 16 vCPUs (Intel Xeon).", "Our DFT code, r²SCAN single point, 6 runs (129 atoms, 2×2×2 k-mesh, spin-polarised): 2.4 to 16 min each on 4 vCPUs (Intel Xeon), summing to 50 min.", "Together these used 17 vCPU-hours.", "Its runs, timed or not, include those on the perfect crystal, but not any shared ones behind its element's energy.", "Besides those, the learned potential PET-OMat, relaxations with an atom of another element moved into the empty site: 35 min on 16 vCPUs (AMD EPYC), for 64 vacancies at once."]}}